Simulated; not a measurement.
{"series": "P in place of the X (X is the site's own atom), at the dangling bond that H102 leaves in a stack of HfO₂/SiO₂ on Si(001), and in stacks of the same bonding, by the channel's share of Ge", "what_changes": "the channel's share of Ge", "about": "These values are gathered from the members' own records, and the series may have further members that aren't given here. A pair of members is compared in the methods that have both. The methods disagree on it if two put it in opposite orders, each by more than any stated margin, and it's otherwise too close to tell if one is within that margin. Signs are counted likewise. A percentage is null where the mean size is within the margin. Agreement between methods doesn't show that they're right.", "quantities": [{"quantity": "the energy that passivation takes up, in eV, with atoms exchanged with their elements and the Fermi level at mid-gap in the material that each member names", "methods_and_checks": [{"for": ["0%: a dangling bond on Si, backed by two Si and one O, with Si"], "about": "Plane-wave PAW DFT, with waves that fade out about a cutoff of 510 eV and end at 561, the one k-point (¼, ¼, ¼) and 0.01 eV of Gaussian smearing. The meta-GGA r²SCAN and the screened hybrid HSE06 each relaxed all the atoms, at a fixed lattice. The learned potential PET-MAD proposed the forms. Each defect is in its lowest held charge, and a group such as OH is whole unless a note says otherwise. A layer's band edges are calculated apart, in the same functional on a k-mesh, and lined up by the potential at its inner atoms. They are the bulk material's, and lack a thin layer's confinement, though a monolayer's are those of the lone sheet. A crystal's have r²SCAN's shift from spin–orbit coupling, which nothing else has, and a glass's lie in the tails of its bands. Against 10 measured activation energies of H₂'s reaction with dangling bonds and of the H's loss, with zero-point terms, HSE06 was 0.35 eV off on average (16% of their size). That missed our marks, but beat predicting no change between like cases. The others' mean misses were: HISS 0.36 eV (17%), r²SCAN 0.39 eV (18%). At the Si and Ge of a channel, its barriers counted from H₂ in the gas were on average 0.33 eV too low (21%), and its energies to free an H atom 0.48 eV too high (18%). Some of the measured barriers count from H₂ dissolved in the oxide, which could move that first error by 0.1 eV (6%) either way. Those are all in Si, SiGe, SiC or SiO₂, and no other material's, passivant's or step's energy was checked. r²SCAN's anharmonic X–H stretches were on average 2.6% from 12 measured ones, some of them on free surfaces. That failed our check, as it did no better between like cases than predicting no change. Against 10 measured levels of dangling bonds at Si and SiC under SiO₂, HSE06 was 0.58 eV off on average (28% of the gap). That failed our check, as it did no better between like cases than predicting no change. On Si its +1/0 levels were on average 0.31 eV too low (28%), and its 0/−1 levels 0.13 eV too high (12%). On SiC those of a C adatom over a second-layer C, which may not be the measured centre, were 2.01 eV too high (62%). Against 46 measured levels of main-group defects in bulk crystals, placed in the middle of such stacks' channels, HSE06 gave a value for 43, and was 0.13 eV off on average (7% of the gap). That missed our marks, but beat predicting no change between like cases. Against 24 measured levels of transition metals placed likewise, HSE06 was 0.18 eV off on average (13% of the gap). That passed our check. Against 9 measured levels in insulators, which are less surely assigned, HSE06 gave a value for 7, and was 0.54 eV off on average (8% of the insulator's calculated gap), mostly too low. That missed our marks, but beat predicting no change between like cases. Against 36 measured valence offsets at insulators, HSE06 was 0.73 eV off on average (36% of their size), mostly too low. That missed our marks, but beat predicting no change between like cases. HSE06's isotropic hyperfine couplings were a median of 22% from 9 measured ones. That missed our marks, but beat predicting no change between like cases. For HfO₂/SiO₂ on Si(001), the HSE06 barrier for holes from Si into amorphous SiO₂, as a mean over its interfaces, is 0.61 eV (14%) under the median of 4 laboratories' measurements. For HfO₂/SiO₂ on Si(001), the HSE06 barrier for holes from amorphous HfO₂ into amorphous SiO₂, as a mean over its interfaces, is 0.54 eV (53%) under the median of 2 laboratories' measurements. For HfO₂/SiO₂ on Si(001), the HSE06 barrier for electrons from the valence edge of Si into amorphous SiO₂, as a mean over its interfaces, is 0.63 eV (15%) under the median of 2 laboratories' measurements. "}, {"for": ["25%: a dangling bond on Si, backed by one Ge, one O and one Si, with Si₀.₇₅Ge₀.₂₅"], "about": "Plane-wave PAW DFT, with waves that fade out about a cutoff of 510 eV and end at 561, the one k-point (¼, ¼, ¼) and 0.01 eV of Gaussian smearing. The meta-GGA r²SCAN and the screened hybrid HSE06 each relaxed all the atoms, at a fixed lattice. The learned potential PET-MAD proposed the forms. Each defect is in its lowest held charge, and a group such as OH is whole unless a note says otherwise. A layer's band edges are calculated apart, in the same functional on a k-mesh, and lined up by the potential at its inner atoms. They are the bulk material's, and lack a thin layer's confinement, though a monolayer's are those of the lone sheet. A crystal's have r²SCAN's shift from spin–orbit coupling, which nothing else has, and a glass's lie in the tails of its bands. Against 10 measured activation energies of H₂'s reaction with dangling bonds and of the H's loss, with zero-point terms, HSE06 was 0.35 eV off on average (16% of their size). That missed our marks, but beat predicting no change between like cases. The others' mean misses were: HISS 0.36 eV (17%), r²SCAN 0.39 eV (18%). At the Si and Ge of a channel, its barriers counted from H₂ in the gas were on average 0.33 eV too low (21%), and its energies to free an H atom 0.48 eV too high (18%). Some of the measured barriers count from H₂ dissolved in the oxide, which could move that first error by 0.1 eV (6%) either way. Those are all in Si, SiGe, SiC or SiO₂, and no other material's, passivant's or step's energy was checked. r²SCAN's anharmonic X–H stretches were on average 2.6% from 12 measured ones, some of them on free surfaces. That failed our check, as it did no better between like cases than predicting no change. Against 10 measured levels of dangling bonds at Si and SiC under SiO₂, HSE06 was 0.58 eV off on average (28% of the gap). That failed our check, as it did no better between like cases than predicting no change. On Si its +1/0 levels were on average 0.31 eV too low (28%), and its 0/−1 levels 0.13 eV too high (12%). On SiC those of a C adatom over a second-layer C, which may not be the measured centre, were 2.01 eV too high (62%). Against 46 measured levels of main-group defects in bulk crystals, placed in the middle of such stacks' channels, HSE06 gave a value for 43, and was 0.13 eV off on average (7% of the gap). That missed our marks, but beat predicting no change between like cases. Against 24 measured levels of transition metals placed likewise, HSE06 was 0.18 eV off on average (13% of the gap). That passed our check. Against 9 measured levels in insulators, which are less surely assigned, HSE06 gave a value for 7, and was 0.54 eV off on average (8% of the insulator's calculated gap), mostly too low. That missed our marks, but beat predicting no change between like cases. Against 36 measured valence offsets at insulators, HSE06 was 0.73 eV off on average (36% of their size), mostly too low. That missed our marks, but beat predicting no change between like cases. HSE06's isotropic hyperfine couplings were a median of 22% from 9 measured ones. That missed our marks, but beat predicting no change between like cases. For HfO₂/SiO₂ on Si₀.₇₅Ge₀.₂₅(001), the HSE06 barrier for holes from amorphous HfO₂ into amorphous SiO₂, as a mean over its interfaces, is 0.54 eV (53%) under the median of 2 laboratories' measurements. "}, {"for": ["50%: a dangling bond on Si, backed by one Ge, one O and one Si, with Si₀.₅Ge₀.₅"], "about": "Plane-wave PAW DFT, with waves that fade out about a cutoff of 510 eV and end at 561, the one k-point (¼, ¼, ¼) and 0.01 eV of Gaussian smearing. The meta-GGA r²SCAN and the screened hybrid HSE06 each relaxed all the atoms, at a fixed lattice. The learned potential PET-MAD proposed the forms. Each defect is in its lowest held charge, and a group such as OH is whole unless a note says otherwise. A layer's band edges are calculated apart, in the same functional on a k-mesh, and lined up by the potential at its inner atoms. They are the bulk material's, and lack a thin layer's confinement, though a monolayer's are those of the lone sheet. A crystal's have r²SCAN's shift from spin–orbit coupling, which nothing else has, and a glass's lie in the tails of its bands. Against 10 measured activation energies of H₂'s reaction with dangling bonds and of the H's loss, with zero-point terms, HSE06 was 0.35 eV off on average (16% of their size). That missed our marks, but beat predicting no change between like cases. The others' mean misses were: HISS 0.36 eV (17%), r²SCAN 0.39 eV (18%). At the Si and Ge of a channel, its barriers counted from H₂ in the gas were on average 0.33 eV too low (21%), and its energies to free an H atom 0.48 eV too high (18%). Some of the measured barriers count from H₂ dissolved in the oxide, which could move that first error by 0.1 eV (6%) either way. Those are all in Si, SiGe, SiC or SiO₂, and no other material's, passivant's or step's energy was checked. r²SCAN's anharmonic X–H stretches were on average 2.6% from 12 measured ones, some of them on free surfaces. That failed our check, as it did no better between like cases than predicting no change. Against 10 measured levels of dangling bonds at Si and SiC under SiO₂, HSE06 was 0.58 eV off on average (28% of the gap). That failed our check, as it did no better between like cases than predicting no change. On Si its +1/0 levels were on average 0.31 eV too low (28%), and its 0/−1 levels 0.13 eV too high (12%). On SiC those of a C adatom over a second-layer C, which may not be the measured centre, were 2.01 eV too high (62%). Against 46 measured levels of main-group defects in bulk crystals, placed in the middle of such stacks' channels, HSE06 gave a value for 43, and was 0.13 eV off on average (7% of the gap). That missed our marks, but beat predicting no change between like cases. Against 24 measured levels of transition metals placed likewise, HSE06 was 0.18 eV off on average (13% of the gap). That passed our check. Against 9 measured levels in insulators, which are less surely assigned, HSE06 gave a value for 7, and was 0.54 eV off on average (8% of the insulator's calculated gap), mostly too low. That missed our marks, but beat predicting no change between like cases. Against 36 measured valence offsets at insulators, HSE06 was 0.73 eV off on average (36% of their size), mostly too low. That missed our marks, but beat predicting no change between like cases. HSE06's isotropic hyperfine couplings were a median of 22% from 9 measured ones. That missed our marks, but beat predicting no change between like cases. For HfO₂/SiO₂ on Si₀.₅Ge₀.₅(001), the HSE06 barrier for holes from amorphous HfO₂ into amorphous SiO₂, as a mean over its interfaces, is 0.54 eV (53%) under the median of 2 laboratories' measurements. For HfO₂/SiO₂ on Si₀.₅Ge₀.₅(001), the HSE06 barrier for electrons from Si₀.₅Ge₀.₅ into amorphous SiO₂, as a mean over its interfaces, is 0.75 eV (24%) under one laboratory's measurement. "}], "members": [{"member": "0%: a dangling bond on Si, backed by two Si and one O, with Si", "HSE06": -0.37, "HISS": -0.36, "r²SCAN": -0.27}, {"member": "25%: a dangling bond on Si, backed by one Ge, one O and one Si, with Si₀.₇₅Ge₀.₂₅", "HSE06": -0.3, "HISS": -0.28, "r²SCAN": -0.2}, {"member": "50%: a dangling bond on Si, backed by one Ge, one O and one Si, with Si₀.₅Ge₀.₅", "HSE06": -0.3, "HISS": -0.28, "r²SCAN": -0.2}], "agreement": {"margin": 0.05, "all methods": {"on_each_member's_sign": {"agree": 3, "disagree": 0}, "on_each_pair's_order": {"agree": 2, "disagree": 0, "too_close_to_tell": 1}}, "HISS against HSE06": {"on_each_member's_sign": {"agree": 3, "disagree": 0}, "on_each_pair's_order": {"agree": 2, "disagree": 0, "too_close_to_tell": 1}, "mean_difference": 0.0167, "mean_absolute_difference_as_percent_of_the_mean_size": 5.2, "mean_absolute_difference_in_changes_between_members_as_percent_of_their_mean_size": null}, "r²SCAN against HSE06": {"on_each_member's_sign": {"agree": 3, "disagree": 0}, "on_each_pair's_order": {"agree": 2, "disagree": 0, "too_close_to_tell": 1}, "mean_difference": 0.1, "mean_absolute_difference_as_percent_of_the_mean_size": 30.9, "mean_absolute_difference_in_changes_between_members_as_percent_of_their_mean_size": null}}}]}